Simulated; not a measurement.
{"formula": "Ni2Pd3Pt2", "space_group": "C2/m", "property": "orbital make-up of the electronic states", "method": {"name": "r²SCAN, with Löwdin's projections of the states", "program": "our DFT code", "known_error": "In our tests on 61 crystals, our DFT code and VASP agreed within 0.05 eV on a centre and 1 point on a share nine times in ten, but another choice of orbitals often changes a share by 10 to 60% of itself, and typically moves a centre by 0.1 eV, or by 0.3 for an early metal's d and 0.7 for a metal's p."}, "notes": ["Our DFT code projects the states on free atoms' orbitals, made orthogonal by Löwdin's method, and our own script averages over energy, so counts and shares are approximate.", "A shell's centre is the mean energy of the middle 80% of its filled states, over all its element's atoms, and its marks are the means around their 10% and 90% points. Its count includes its share of the bonds, so a formally empty shell has one too.", "Energies are from the Fermi level, and states are counted down to −12 eV. A shell may have gaps between its marks, so its centre is a mean and needn't be a level. Weight in a distant band can pull a mark far out, and the centre too.", "Densities of states are of both spins, and are converged to about 5%, except beside narrow peaks and in dips. Those at the Fermi level are averaged over about 0.1 eV, so beside a steep edge they take in its tail.", "The rest of the states lies in shells that aren't named, such as most elements' outer s, or in no orbital, as between the atoms. Most metals' empty p shells aren't projected on, so their neighbours' counts and shares take in part of that weight.", "These states are calculated without spin–orbit coupling, which would split Pt 5d.", "The remaining notes are on the crystal's structure and ground state.", "r²SCAN can give a metal moments that are too large, or that the real one lacks, and can choose the wrong order."], "structure": {"cell": {"a": 8.45, "b": 3.861, "c": 6.127, "beta": 100.1}, "sites": [["Ni", "4i", 0.2849, 0, 0.8548], ["Pd", "2a", 0, 0, 0], ["Pd", "4i", 0.143, 0, 0.433], ["Pt", "4i", 0.4202, 0, 0.2684]], "relaxed_in": "r²SCAN", "starting_structure": "a calculated one from the Alexandria database"}, "values": {"filled_shells": {"Ni 3d": {"electrons_per_atom": 8.6, "centre_eV": -2.26, "lower_mark_eV": -4.3, "upper_mark_eV": -0.7}, "Pd 4d": {"electrons_per_atom": 9.3, "centre_eV": -2.95, "lower_mark_eV": -5.3, "upper_mark_eV": -0.7}, "Pt 5d": {"electrons_per_atom": 9.0, "centre_eV": -3.17, "lower_mark_eV": -5.3, "upper_mark_eV": -0.7}}, "states_at_the_fermi_level_per_eV_per_atom": 0.81, "mean_states_per_eV_per_atom_in_ranges_from_the_fermi_level": {"−1.5 to 0 eV": 1.58, "−0.3 to 0 eV": 1.01, "0 to 0.3 eV": 0.67, "0 to 1.5 eV": 0.57}, "shares_at_the_fermi_level_percent": {"Pd 4d": 36, "Ni 3d": 29, "Pt 5d": 25, "the rest": 10}, "states_at_the_fermi_level_per_eV_per_atom_of_its_element": {"Ni 3d": 0.82, "Pd 4d": 0.68, "Pt 5d": 0.72}}, "ground_state": {"method": "r²SCAN", "program": "our DFT code", "energy_above_hull_meV_per_atom": 35, "magnetic_order": "ferromagnetic"}, "notes_on_the_results": {"notes": ["Within 1.5 eV of the Fermi level the density of states, per eV and atom and averaged over about 0.1 eV, is highest (2.06) at the lower end of that range. Within 1.5 eV of the Fermi level it is lowest (0.27) at +1.20 eV."]}, "run_times": {"this_property": ["Our DFT code, r²SCAN single point with density of states (7 atoms, 600 k-points, 3,971-point k-mesh for the density of states, spin-polarised): 1.8 min on 16 vCPUs (AMD EPYC)."]}}